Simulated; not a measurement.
{"formula": "PdAu2Zn2", "space_group": "R-3m", "property": "relaxed structure and formation energy", "method": {"name": "r²SCAN", "program": "dft", "known_error": "On alloys and other crystals with few anions or none in our tests, it missed measured formation enthalpies by 0.05 eV per atom and volumes by 1.5% on average. Its competing phases and elements may have used any of our builds. Put on one zero, their energies agreed within 0.13 meV per atom in nine of ten, but about one magnetic run in fifty ended in another state."}, "notes": ["A learned potential took the relaxation's first steps, and DFT finished it. No distortion of lower symmetry was looked for, except any that an order of spins or orbitals brings, so the crystal may be unstable against one.", "The values with spin–orbit coupling rest on a further run, with no atom moved. All the others leave it out.", "The hull is built from a list of measured and predicted phases of these elements, in the same method. Most of those were relaxed by a learned potential and then loosely by DFT, which in a few left the potential's cell as it was.", "In our tests the cohesive energies of 22 transition metals missed by 0.4 eV per atom on average, and a compound carries its elements' errors in proportion.", "The states at the Fermi level are averaged over about 0.1 eV.", "The formation energy is relative to fcc Pd (ferromagnetic in r²SCAN, unlike the real metal; the moments lower that metal by about 10 meV per Pd atom), fcc Au and hcp Zn."], "structure": {"cell": {"a": 4.317, "c": 14.356}, "sites": [["Pd", "3a", 0, 0, 0], ["Au", "6c", 0, 0, 0.2126], ["Zn", "6c", 0, 0, 0.3977]], "relaxed_in": "r²SCAN", "before_relaxation": {"source": "a calculated one from the Alexandria database", "space_group": "R-3m", "cell": {"a": 4.386, "c": 14.379}, "sites": [["Pd", "3a", 0, 0, 0], ["Au", "6c", 0, 0, 0.2119], ["Zn", "6c", 0, 0, 0.3986]]}}, "values": {"formation_energy_eV_per_atom": -0.328, "energy_above_hull_meV_per_atom": 17, "cohesive_energy_eV_per_atom": 3.11, "band_gap_eV": 0.0, "states_at_fermi_level_per_eV_per_atom": 0.21, "unenhanced_sommerfeld_coefficient_mJ_per_K2_per_mol_of_atoms": 0.5, "density_g_per_cm3": 13.57, "volume_Å3_per_atom": 15.45, "magnetic_order": "none", "formation_energy_with_spin_orbit_eV_per_atom": -0.335, "band_gap_with_spin_orbit_eV": 0.0, "states_at_fermi_level_with_spin_orbit_per_eV_per_atom": 0.21, "dimensions_of_bonding": 3, "is_polar": false, "nearest_neighbours_Å": {"Au–Zn": 2.62, "Pd–Zn": 2.66}, "neighbours": {"Pd": "6 Zn at 2.66 Å and 8 Au (6 at 3.04 and 2 at 3.05 Å)", "Au": "4 Zn (3 at 2.62 and 1 at 2.66 Å), 3 Au at 2.82 Å and 4 Pd (3 at 3.04 and 1 at 3.05 Å)", "Zn": "4 Au (3 at 2.62 and 1 at 2.66 Å), 3 Pd at 2.66 Å and 1 Zn at 2.94 Å"}, "lowest_mixture_of_other_formulas": [{"formula": "Au5Zn3", "space_group": "Ibam", "share_of_atoms": 0.4, "formation_energy_eV_per_atom": -0.192, "structure_is_from": "the Materials Project"}, {"formula": "PdZn", "space_group": "P4/mmm", "share_of_atoms": 0.4, "formation_energy_eV_per_atom": -0.596, "structure_is_from": "the Materials Project"}, {"formula": "Au3Zn", "space_group": "Cmce", "share_of_atoms": 0.2, "formation_energy_eV_per_atom": -0.149, "structure_is_from": "the Materials Project"}], "energy_above_that_mixture_meV_per_atom": 17}, "notes_on_the_results": {"notes": ["Another structure of this formula, one from our own calculations in space group I4/mmm, lies 16 meV per atom below the crystal. That structure has a formation energy of −0.344 eV per atom and 15.3 Å³ per atom, and is listed with 5 atoms in its primitive cell. On its own mesh of k-points, that structure's gap is zero in r²SCAN.", "The relaxed crystal is itself among the listed phases, one from Alexandria.", "No lower state came from starting with parallel spins."]}, "run_times": {"relaxation_and_ground_state": ["The learned potential PET-MAD, first guess at the structure, which DFT may not use (5 atoms): 10 s on 4 vCPUs (AMD EPYC).", "r²SCAN single point, 5 runs (5 atoms): from 5 s (448 k-points, spin-polarised, light settings) to 11 s (1,372 k-points) on 4 vCPUs (Intel Xeon), summing to 39 s.", "r²SCAN relaxation, 2 runs (5 atoms): 9 s (675 k-points, 5 steps) and 11 s (1,372 k-points, 4 steps) on 4 vCPUs (Intel Xeon 6975P-C).", "r²SCAN single point with band energies (5 atoms, 675 k-points, bands at 292 k-points): 12 s on 4 vCPUs (Intel Xeon 6975P-C).", "r²SCAN single point with density of states (5 atoms, 245 k-points, 1,960-point k-mesh for the density of states): 14 s on 4 vCPUs (Intel Xeon Platinum 8375C).", "r²SCAN+SOC single point with density of states (5 atoms, 245 k-points, 1,960-point k-mesh for the density of states): 8 s on 16 vCPUs (AMD EPYC).", "Together these used 8.5 vCPU-minutes."]}}